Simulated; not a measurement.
{"formula": "GaGeO3", "space_group": "P-31m", "property": "point defect", "of": {"defect": "S on O's site"}, "method": {"name": "HSE06 supercell at one k-point, with the atoms held where r²SCAN left them after a search in PBEsol, and corrected for its size", "program": "VASP 6.6.1, with our DFT code for the band gap and the permittivities, and pydefect 0.10.1 for the correction"}, "notes": ["Charges from +4 to −2 were calculated, in a supercell of 80 atoms whose images lie 9.9 Å apart. There, at one mean-value k-point, away from Γ, VASP relaxed 22 defect structures with PBEsol, and then, with r²SCAN, the best at each charge that the defect held. A relaxation stops, often at its first step in the second functional, once it is predicted to gain under 4 meV more in the first or 8 meV in the second, and that gain is counted. One that runs out of steps may have up to 50 meV left. The size correction (after Kumagai and Oba) uses a static permittivity of 8.2 to 11.0 by axis.", "An electron that might trap itself beside it wasn't sought.", "The remaining notes are on the crystal's structure and ground state.", "The gap in r²SCAN is typically 20 to 30% too narrow, by our tests."], "caution": "Some of these results are doubtful; see the notes after them.", "values": {"stable_charges": null, "transition_levels": null}, "structure": {"cell": {"a": 4.956, "c": 5.845}, "sites": [["Ga", "2c", "1/3", "2/3", 0], ["Ge", "2e", 0, 0, 0.2933], ["O", "6k", 0.3378, 0, 0.1868]], "relaxed_in": "r²SCAN", "starting_structure": "a calculated one from the Alexandria database"}, "ground_state": {"method": "r²SCAN", "program": "our DFT code", "energy_above_hull_meV_per_atom": 44, "magnetic_order": "none"}, "notes_on_the_results": {"notes": ["VASP then ran HSE06 on five of the defect's structures and on the perfect cell, with the atoms held. Those are the states that were stable in r²SCAN or might become so, and the hybrid hasn't tested any other charge. The valence-band top is the perfect cell's highest level, moved by r²SCAN's step from its k-point to the true top, and the gap of 3.9 eV is HSE06's by our DFT code.", "Its levels in HSE06 aren't settled, since the study in r²SCAN, with self-interaction taken out, traps a hole on it, and the hybrid binds it less than that study does, and by under 0.6 eV if at all, on a structure from that study.", "Counting from the valence-band top, the study from r²SCAN's energies, in the same gap, has (+2/+1) unsettled at 0.66 eV; (+1/0) at 0.90 eV. That study's energy at a charge of +1 isn't plain r²SCAN's, whose self-interaction tends to spread a carrier. The trapped hole's energy is taken from its orbital, as calculated in the same structure without that carrier. Not all of that study's levels are settled.", "These further numbers aren't settled. By HSE06's own states, at +3, +2, +1 and 0, the metastable (+1/0) lies 0.48 eV above the valence-band top, and (+2/0) lies 0.87 eV above the valence-band top."], "on_the_method": {"known_error": "This sort of defect wasn't checked systematically, but donors' levels deeper than 0.1 eV were 0.3 eV from measured ones on average, and anion vacancies' 0.5 eV."}}, "run_times": {"this_property": ["Our DFT code, r²SCAN single point (10 atoms, 81 k-points): 6 s on 4 vCPUs (Intel Xeon Platinum 8259CL).", "Our DFT code, HSE06 single point with band energies (10 atoms, 81 k-points, bands at 2 k-points): 30 s on 16 vCPUs (AMD EPYC).", "Our DFT code, r²SCAN single point with band energies (10 atoms, 180 k-points, bands at 4 k-points): 7 s on 4 vCPUs (AMD EPYC).", "Our DFT code, r²SCAN DFPT Γ-point phonons, permittivity and Born charges with their ground state (10 atoms, 81 k-points, further k-points of its own for the field's response): 43 s on 4 vCPUs (AMD EPYC 9R45).", "pydefect, finite-size charge corrections, 44 runs: 2 to 5 s each on 4 vCPUs, summing to 2.1 min.", "Its runs, timed or not, include those on the perfect crystal, and the semilocal search for the defect's structures."]}}